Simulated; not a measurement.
{"formula": "Mg(NH3)2Cl2", "space_group": "C2/m", "property": "point defect", "of": {"defect": "N vacancy"}, "method": {"name": "r²SCAN+rVV10 supercell at one k-point, searched from several starting structures in PBEsol, corrected for its size, and set against HSE06's band edges", "program": "VASP 6.6.1, with our DFT code for the band edges and the permittivity, and pydefect 0.10.1 for the correction", "known_error": "Seven anion vacancies' levels were 0.6 eV from measured ones on average; formation energies were 0.5 eV off for Schottky and Frenkel pairs, nearly all in halides, and a like calculation of neutral oxygen vacancies was 0.8 eV off."}, "notes": ["Charges from +3 to +1 were calculated, in a supercell of 88 atoms whose images lie 10.9 Å apart. There, at one mean-value k-point, away from Γ, VASP relaxed four defect structures with PBEsol, and then, with r²SCAN+rVV10, the best at each charge that the defect held. A relaxation stops, often at its first step in the second functional, once it is predicted to gain under 4 meV more in the first or 8 meV in the second, and that gain is counted. One that runs out of steps may have up to 50 meV left. The size correction (after Kumagai and Oba) uses a static permittivity of 4.0 to 5.5 by axis.", "The remaining notes are on the crystal's structure and ground state.", "The gap in r²SCAN+rVV10 is typically 20 to 30% too narrow, by our tests."], "caution": "Some of these results are doubtful; see the notes after them.", "structure": {"cell": {"a": 8.066, "b": 8.049, "c": 3.724, "beta": 90.97}, "sites": [["Mg", "2a", 0, 0, 0], ["N", "4i", 0.2654, 0, 0.0079], ["H", "4i", 0.316, 0, 0.7599], ["H", "8j", 0.1851, 0.3989, 0.8645], ["Cl", "4h", 0, 0.2162, 0.5]], "relaxed_in": "r²SCAN+rVV10", "starting_structure": "a calculated one from the Materials Project"}, "values": {"stable_charges": null, "transition_levels": null, "formation_energy_with_fermi_level_at_valence_band_top_eV": null, "formation_energy_with_fermi_level_in_mid_gap_eV": null}, "ground_state": {"method": "r²SCAN+rVV10", "program": "our DFT code", "energy_above_hull_meV_per_atom": 0, "magnetic_order": "none"}, "notes_on_the_results": {"notes": ["The perfect crystal gains by a distortion that a defect or a carrier set off in another calculation, so it is probably unstable at 0 K, and these numbers are for the undistorted form.", "The band edges are HSE06's, by our DFT code, 6.4 eV apart. Aligned by the mean electrostatic potential, HSE06's valence-band top lies 0.62 eV below r²SCAN+rVV10's, and its conduction-band bottom 0.26 eV above r²SCAN+rVV10's, whose gap is 5.49 eV with the supercell's settings. Unless it is said below, a deep level stays put while those edges move, so its depth changes by that edge's shift.", "The defect's levels aren't settled, since at a charge of +3 and +1 the whole cell rearranged. Started from the same rearrangement, the perfect supercell gains nothing that matters in PBEsol, so the rearrangement is the defect's own, and reaches too far for this cell.", "These further numbers aren't settled. A state at a charge of +1 isn't counted, since the whole cell rearranged. r²SCAN+rVV10 has only that state, and so no level. The formation energy in mid-gap is then 2.72 eV, under the conditions of growth that favour the defect most.", "The remaining notes are on the crystal's structure and ground state.", "The crystal's relaxation began in space group C2 with 11 atoms in the primitive cell, and ended within 0.03 Å of the higher symmetry of space group C2/m."]}, "run_times": {"this_property": ["Our DFT code, r²SCAN single point, 2 runs (11 atoms): 6 s (72 k-points) and 12 s (320 k-points) on 4 vCPUs (Intel Xeon).", "Our DFT code, r²SCAN single point with band energies, 3 runs (11 atoms): from 7 s (72 k-points, bands at 5 k-points) to 11 s (72 k-points, bands at 151 k-points) on 4 vCPUs (Intel Xeon), summing to 27 s.", "Our DFT code, HSE06 single point (11 atoms, 54 k-points): 15 s on 16 vCPUs (Intel Xeon).", "Our DFT code, r²SCAN DFPT Γ-point phonons, permittivity and Born charges with their ground state (11 atoms, 72 k-points, further k-points of its own for the field's response): 19 s on 16 vCPUs (Intel Xeon).", "pydefect, finite-size charge corrections, 8 runs: 2 to 4 s each on 4 vCPUs (Intel Xeon), summing to 21 s.", "Its runs, timed or not, include those on the perfect crystal, and any on an element, but not those behind its hull of competing phases."]}}